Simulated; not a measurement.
{"formula": "LiC2O2", "space_group": "C2/m", "property": "orbital make-up of the electronic states", "method": {"name": "r²SCAN, with Löwdin's projections of the states", "program": "our DFT code", "known_error": "In our tests on 61 crystals, our DFT code and VASP agreed within 0.05 eV on a centre and 1 point on a share nine times in ten, but another choice of orbitals often changes a share by 10 to 60% of itself, and typically moves a centre by 0.1 eV, or by 0.3 for an early metal's d and 0.7 for a metal's p."}, "notes": ["Our DFT code projects the states on free atoms' orbitals, made orthogonal by Löwdin's method, and our own script averages over energy, so counts and shares are approximate.", "A shell's centre is the mean energy of the middle 80% of its filled states, over all its element's atoms, and its marks are the means around their 10% and 90% points. Its count includes its share of the bonds, so a formally empty shell has one too.", "Energies are from the valence-band top, and states are counted down to −12 eV. A shell may have gaps between its marks, so its centre is a mean and needn't be a level. Weight in a distant band can pull a mark far out, and the centre too.", "The shares of the highest filled and the lowest empty state are means over any states that are degenerate with them. Those within 0.3 eV can differ, since a flatter band nearby can outweigh that state.", "The rest of the states lies in shells that aren't named, such as most elements' outer s, or in no orbital, as between the atoms. Most metals' empty p shells aren't projected on, so their neighbours' counts and shares take in part of that weight.", "The remaining notes are on the crystal's structure and ground state.", "The gap in r²SCAN is typically 20 to 30% too narrow, by our tests."], "caution": "Some of these results are doubtful; see the notes after them.", "values": {"filled_shells": {"C 2p": {"electrons_per_atom": 2.2, "centre_eV": -6.4, "lower_mark_eV": -10.1, "upper_mark_eV": -1.5}, "O 2p": {"electrons_per_atom": 4.8, "centre_eV": -4.62, "lower_mark_eV": -8.2, "upper_mark_eV": -1.1}}, "shares_within_0.3_eV_of_the_valence_band_top_percent": {"O 2p": 72, "C 2p": 25, "the rest": 4}, "shares_within_0.3_eV_of_the_conduction_band_bottom_percent": {"C 2p": 66, "O 2p": 30, "the rest": 3}, "shares_of_the_highest_filled_state_percent": {"O 2p": 73, "C 2p": 25, "the rest": 2}, "shares_of_the_lowest_empty_state_percent": {"C 2p": 66, "O 2p": 31, "the rest": 3}}, "structure": {"cell": {"a": 7.126, "b": 9.53, "c": 3.294, "beta": 101.2}, "sites": [["Li", "4g", 0, 0.1459, 0], ["C", "4h", 0, 0.3914, 0.5], ["C", "4i", 0.3603, 0, 0.334], ["O", "4h", 0, 0.2597, 0.5], ["O", "4i", 0.1925, 0, 0.1342]], "relaxed_in": "r²SCAN", "starting_structure": "a calculated one from the Materials Project"}, "ground_state": {"method": "r²SCAN", "program": "our DFT code", "energy_above_hull_meV_per_atom": 294, "magnetic_order": "none"}, "notes_on_the_results": {"notes": ["What a shell has below the lowest energy that is counted, as in the 2s bands of N, O and F, is left out, so its count can be short. That limit may run through a band here, so the marks and centres of C 2p may depend on it."]}, "run_times": {"this_property": ["Our DFT code, r²SCAN single point with density of states (10 atoms, 200 k-points, 1,700-point k-mesh for the density of states): 11 s on 16 vCPUs (AMD EPYC)."]}}